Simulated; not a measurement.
{"formula": "SrRhPuO6", "space_group": "P-31c", "property": "effective masses", "method": {"name": "r²SCAN without spin–orbit coupling or phonons, as the bare bands' conductivity masses, averaged over each edge's carriers at 300 K", "program": "The DFT code and BoltzTraP2 26.3.1"}, "notes": ["A carrier's mass is the harmonic mean over directions.", "The distance to the next band is the least at one k-point, among the states within 0.1 eV of the edge.", "The moments are held in their order, which a real crystal may have lost at 300 K. Another order, even of nearly the same energy, can halve or double a heavy mass.", "Values are capped at 50 mₑ. A heavier mass is only rough, and the interpolation's noise can make it far too light.", "In reality an actinide's 5f bands are much changed by spin–orbit coupling and by correlation, which are left out, so the figures for any edge that is made of them are only a rough guide.", "The remaining notes are on the crystal's structure and ground state.", "A partly filled 5f shell has several states in r²SCAN, and a calculation can end in one that is up to 0.1 eV per atom above the lowest, with another gap and another ranking of the magnetic orders.", "r²SCAN puts the filled 5f levels of plutonium too high and the empty ones too low, so the real gap may be much wider than r²SCAN's, as it was by 1.5 to 2 eV in our tests of three dioxides.", "With spin–orbit coupling a gap in r²SCAN is usually too narrow, so it needn't be nearer the real one than the gap without.", "r²SCAN can choose the wrong magnetic order, or give one to a crystal that really has none."], "caution": "Some of these results are doubtful; see the notes after them.", "values": {"electron_mass_mₑ": 6.6, "electron_masses_by_direction_mₑ": {"in the ab plane": 4.4, "along c": "over 50"}, "electron_density_of_states_mass_mₑ": 12, "effective_density_of_conduction_states_at_300_K_per_cm3": 1.1e+21, "conduction_bottom_at": "M", "distance_to_the_next_conduction_band_of_its_spin_eV": 0.04, "hole_mass_mₑ": 3.9, "hole_masses_by_direction_mₑ": {"in the ab plane": 3.7, "along c": 4.5}, "hole_density_of_states_mass_mₑ": 6.6, "effective_density_of_valence_states_at_300_K_per_cm3": 4.3e+20, "valence_top_at": "Γ", "distance_to_the_next_valence_band_of_its_spin_eV": 0.0}, "structure": {"cell": {"a": 5.217, "c": 11.182}, "sites": [["Sr", "2b", 0, 0, 0], ["Rh", "2c", "1/3", "2/3", 0.25], ["Pu", "2d", "2/3", "1/3", 0.25], ["O", "12i", 0.0015, 0.359, 0.149]], "relaxed_in": "r²SCAN", "starting_structure": "a calculated one from the Alexandria database"}, "ground_state": {"method": "r²SCAN", "program": "dft", "energy_above_hull_meV_per_atom": 84, "magnetic_order": "antiferromagnetic", "kind_of_order_is_decided_in_this_method": false}, "notes_on_the_results": {"notes": ["Electrons, whose edge lies at M: 4.43 mₑ in the ab plane and 1800 along c, with a harmonic mean of 6.64. Their density-of-states mass, with all bands and valleys, is 12.1 mₑ. At the edge's own wavevector, the next band of its spin lies 0.24 eV higher. Among the states within 0.1 eV of the edge, that vertical distance falls to about 0.04 eV.", "Two bands of one spin meet at the valence top, to within 5 meV.", "The gap of these bands, 0.77 eV, is well under HSE06's, 1.81, so their edges may be other states than the real ones, or have other shapes.", "The remaining notes are on the crystal's structure and ground state.", "The ground state's moments on plutonium are the spins alone, without the orbital moments that spin–orbit coupling brings. The real moments on plutonium, and their order, may be quite different, or they may vanish.", "The magnetic order is undecided, since the lowest states are too close to rank with confidence."], "on_the_method": {"known_error": "We have no test on magnets or on bands as narrow as its electrons' and holes', whose masses depend strongly on the functional, and whose real carriers often hop as small polarons."}}, "run_times": {"this_property": ["r²SCAN single point with band energies, 5 runs (18 atoms, 196 k-points, spin-polarised): from 75 s (bands at 30 k-points) to 3.6 min (bands at 320 k-points) on 16 vCPUs (Intel Xeon), summing to 12 min.", "BoltzTraP2, band interpolation and Boltzmann transport (18 atoms, 20 bands, 231 irreducible k-points): 8 s on 4 vCPUs (Intel Xeon).", "Together these used 3.3 vCPU-hours."]}}